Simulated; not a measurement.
{"formula": "Zn2Ni3O8", "space_group": "P6_3mc", "property": "lattice thermal conductivity", "of": {"temperature_K": 600}, "method": {"name": "the phonons' Boltzmann equation with three-phonon, four-phonon and isotope scattering, and wave-like tunnelling between branches, on forces from r²SCAN+U", "program": "The DFT code, phono3py 4.13 and FourPhonon 1.3, with our own scripts for the force constants", "known_error": "In our test of r²SCAN near 300 K on 44 crystals that are bonded in three dimensions, it lay typically 13% above single crystals' measured values and 50% above polycrystals', and one in ten was off by a factor of 2."}, "notes": ["The crystal is taken as perfectly ordered, and any mixing of its elements on one kind of site, as in a solid solution, would usually lower the conductivity, and greatly if their masses differ widely.", "The conductivity is a mean over directions, for the perfect lattice as it is at 0 K, whether or not that survives to this temperature.", "The force constants were fitted to the forces in 54 randomly displaced supercells, with Born charges found by perturbation theory with r²SCAN+U.", "The strongest bonds set the cubic forces' share, which says little of a loosely held atom.", "The carriers' medians are weighted by the heat that each mode carries, and that of the free path needn't be the product of the other two. These medians follow whichever modes still carry the heat, so more scattering can raise them.", "Branches are counted from the lowest at each wavevector.", "The phonons' mesh has 245 wavevectors, and a listed mode's share of the heat is that of all its equivalent wavevectors together. The modes nearest Γ also stand for the longer waves that the mesh misses, so their shares, and those of the lowest frequencies, depend on the mesh.", "Tunnelling between branches is in the conductivity, and is left out of the shares of the heat and of the medians.", "An element's sites are numbered in the order in which the structure lists them.", "Wavevectors q are in the reciprocal axes of the conventional cell.", "The remaining notes are on the crystal's structure and ground state.", "In a compound of low-spin Fe, Co or Ni without moments, the gap in r²SCAN+U can be too wide as well as too narrow."], "caution": "The crystal's structure or ground state is in some doubt; see the notes after the results.", "structure": {"cell": {"a": 5.658, "c": 9.08}, "sites": [["Zn", "2b", "1/3", "2/3", 0], ["Zn", "2b", "1/3", "2/3", 0.384], ["Ni", "6c", 0.1647, 0.8353, 0.6728], ["O", "2a", 0, 0, 0.0706], ["O", "2b", "1/3", "2/3", 0.7782], ["O", "6c", 0.1554, 0.8446, 0.2786], ["O", "6c", 0.4813, 0.5187, 0.5554]], "relaxed_in": "r²SCAN+U (U = 2.4 eV on Ni)", "starting_structure": "a calculated one from the Alexandria database"}, "values": {"conductivity_W_per_m_K": 6.7, "conductivity_by_axis_W_per_m_K": {"a": 7.9, "b": 7.9, "c": 4.3}, "isotopically_pure_conductivity_W_per_m_K": 6.8, "conductivity_in_100_nm_grains_W_per_m_K": 4.8, "conductivity_by_axis_within_one_100_nm_grain_W_per_m_K": {"a": 5.8, "b": 5.8, "c": 2.9}, "frequency_below_which_heat_is_carried_in_100_nm_grains_cm-1": {"50%": 86, "90%": 353}, "percent_of_heat_by_the_lowest_three_branches_in_100_nm_grains": 58, "lattice_thermal_diffusivity_mm2_per_s": 1.7, "isochoric_heat_capacity_MJ_per_m3_K": 3.88, "heat_carriers": {"median_free_path_nm": 30, "median_speed_km_per_s": 3.4, "median_lifetime_ps": 8.4, "percent_of_heat_capacity_that_carries_half_the_heat": 0.63}, "frequency_below_which_heat_is_carried_cm-1": {"50%": 79, "90%": 282}, "percent_of_heat_by_frequency_cm-1": {"0 to 50": 26, "50 to 100": 43, "100 to 150": 13, "150 to 200": 4, "200 to 250": 2, "250 to 300": 4, "300 to 350": 2, "350 to 400": 4, "over 400": 4}, "percent_of_heat_by_branch": {"1": 21, "2": 24, "3": 23, "4": 5, "5": 8, "6": 1, "7 to 78": 18}, "modes_that_carry_the_most_heat": [{"branch": 3, "at": "q = (1/7, 0, 1/5)", "equivalent_wavevectors": 12, "frequency_cm-1": 83, "speed_km_per_s": 6.7, "lifetime_ps": 9.1, "percent_of_heat": 8.5}, {"branch": 3, "at": "q = (1/7, 0, 0)", "equivalent_wavevectors": 6, "frequency_cm-1": 73, "speed_km_per_s": 7.2, "lifetime_ps": 12, "percent_of_heat": 7.8}, {"branch": 2, "at": "q = (1/7, 0, 0)", "equivalent_wavevectors": 6, "frequency_cm-1": 39, "speed_km_per_s": 3.9, "lifetime_ps": 32, "percent_of_heat": 6.4}, {"branch": 1, "at": "q = (1/7, 0, 1/5)", "equivalent_wavevectors": 12, "frequency_cm-1": 42, "speed_km_per_s": 3.4, "lifetime_ps": 24, "percent_of_heat": 5.9}, {"branch": 2, "at": "q = (1/7, 0, 1/5)", "equivalent_wavevectors": 12, "frequency_cm-1": 45, "speed_km_per_s": 3.7, "lifetime_ps": 17, "percent_of_heat": 4.8}, {"branch": 3, "at": "q = (0, 0, 1/5)", "equivalent_wavevectors": 2, "frequency_cm-1": 44, "speed_km_per_s": 5.9, "lifetime_ps": 28, "percent_of_heat": 3.2}, {"branch": 1, "at": "q = (1/7, 0, 0)", "equivalent_wavevectors": 6, "frequency_cm-1": 29, "speed_km_per_s": 3.2, "lifetime_ps": 24, "percent_of_heat": 3.1}, {"branch": 5, "at": "q = (1/7, 0, 2/5)", "equivalent_wavevectors": 12, "frequency_cm-1": 105, "speed_km_per_s": 5.4, "lifetime_ps": 5.6, "percent_of_heat": 2.6}], "heat_capacity_weighted_anharmonic_linewidth_percent_of_frequency": 1.9, "cubic_forces_at_classical_thermal_displacements_percent_of_harmonic": 19, "four_phonon_percent_of_heat_carrying_phonons_scattering": 8, "tunnelling_percent_of_conductivity": 8}, "ground_state": {"method": "r²SCAN+U", "program": "dft", "energy_above_hull_meV_per_atom": 104, "magnetic_order": "none"}, "notes_on_the_results": {"notes": ["The conductivity would be 9% higher without four-phonon scattering, and unchanged in the relaxation-time approximation.", "Our own correction for the longest sound waves, which phono3py's mesh samples poorly, gives 16% of the conductivity.", "The grains' walls are taken to scatter every phonon. The conductivity in grains includes 0.52 W/(m K) of tunnelling, which was calculated again with the walls' scattering added to the modes' widths. The values by axis within one grain include tunnelling.", "Tunnelling isn't calculated again for the mean values without four-phonon scattering and with one isotope of each element, but is held at 0.52 W/(m K).", "By the fitted force constants, the lowest optical mode at Γ is 83 cm⁻¹, moving the atoms mostly perpendicular to c, with 50% of its kinetic energy on Ni, 31% on O (12% on O3 and 11% on O4) and 19% on Zn (15% on Zn1); and the lowest mode of the waves that double the cell, at A, is 52 cm⁻¹, moving the atoms mostly perpendicular to c, with 42% of its kinetic energy on Ni, 29% on O (11% on O3 and 11% on O4) and 29% on Zn (16% on Zn1 and 13% on Zn2). A mode can be low because its atoms are heavy, so these shares needn't show which atom is held most loosely.", "A separate calculation of its harmonic spectrum, by frozen waves, found no imaginary mode at its own wavevectors.", "The remaining notes are on the crystal's structure and ground state.", "Another structure of this formula, one from the Materials Project in space group C2/m, lies 22 meV per atom below the crystal."]}, "run_times": {"this_property": ["Drawing of randomly displaced supercells: 3 s on 4 vCPUs (AMD EPYC).", "r²SCAN+U single point, 58 runs: from 8 s (78 atoms, 2×2×2 k-mesh) to 66 s (130 atoms, 12 k-points) on 16 vCPUs, summing to 27 min.", "r²SCAN+U DFPT permittivity and Born charges with their ground state (26 atoms, 196 k-points, further k-points of its own for the field's response): 1.7 min on 16 vCPUs (AMD EPYC).", "phono3py and FourPhonon, phonon Boltzmann transport with three-phonon scattering and randomly sampled four-phonon processes, after a fit of force constants to given forces (26 atoms, 245 three-phonon q-points): 7.1 min on 16 vCPUs (AMD EPYC).", "Together these used 9.5 vCPU-hours."]}}